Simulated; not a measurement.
{"material": "amorphous Hf₀.₅Si₀.₅O₁.₇₁N₀.₁₉ on GaN", "family": "amorphous insulators on GaN and silicon carbide", "design": {"channel": "GaN", "host": "Hf", "guest": "Si", "share": 0.5, "nitrogen": 0.1}, "what": "band alignment of amorphous Hf₀.₅Si₀.₅O₁.₇₁N₀.₁₉ on GaN(0001)", "method": "The line-up is the mean of 10 stacks in r²SCAN, and the insulator's edges are the median of 6 vibrating cells in dielectric-dependent PBE0. All were quenched with the learned potential PET-MAD. The channel's edges are HSE06's, with spin–orbit coupling. The code is our DFT code, but for the channel's lattice and spin–orbit shift and the permittivity, which are VASP's. The interfaces are abrupt, with no interlayer. A stack has a gap if r²SCAN gives it over 0.3 eV at its one k-point. The others are averaged in, and the barriers are unsound if they are the majority. The optical permittivity is from r²SCAN in VASP.", "check_against_measurements": {"summary": "Barriers for holes were compared with 18 photoemission values from three groups, mostly of simple oxides on GaN. A change of insulator within one group's values was 0.63 eV off, against 1.03 eV for predicting no change, but among the metal oxides alone it was hardly better than predicting no change. Barriers for electrons failed the same check (1.6 eV off, no better than no change), and oxynitrides, the interface's own dipole and the other properties are unchecked.", "properties": {"barrier for holes": {"bar": "missed, with an error in a change of 0.63 eV, where 0.5 was allowed and predicting no change gives 1.03", "least_change_taken_as_resolved": "0.65 eV"}}, "failed": {"barrier for electrons": "an error in a change of 1.63 eV, against a bar of 0.50 and 1.60 for predicting no change"}}, "known_limit": "Against 12 measured cases on GaN and SiC, ten of this method's conduction edges were within about 0.8 eV, as often high as low. MgO's was about 3 eV too low, and that of an oxide of Al and Ti 1.5 eV too high. So a change in the barrier for electrons between insulators was no better than predicting none.", "caveats": ["By our own rule, a cell is partly crystallised if its cations' strongest Bragg peak is over half a perfect crystal's. Glassy ones have 0.15 to 0.4 of it, and some lie between.", "The hybrid's gaps of these glasses can miss those of real films by about 2 eV either way. Silica's is 9.9 eV against a measured 8.9 (Afanas'ev and Stesmans, 2000), and MgO's barriers on GaN are 2.3 eV for holes and 0.1 for electrons, against a measured 1.2 and 2.8 (Supardan and colleagues, 2019)."], "against_photoemission": "This very pair wasn't compared. In the check's HfO₂ on GaN, the barrier for holes is 0.31 eV above the median of 2 series of measurements (whose values span 1.3 eV). In the check's SiO₂ on GaN, the barrier for holes is within 0.1 eV of the median of 2 series of measurements (whose values span 1.2 eV). Nitrogen moves the valence edge, and this design may miss by another amount.", "percent_of_stacks_with_a_gap": 100.0, "channel_gap_ev": 3.154, "values": {"electron_barrier_ev": 2.5, "hole_barrier_ev": 0.695, "insulator_gap_ev": 6.349, "density_g_cm3": 5.445, "optical_permittivity": 3.186}, "standard_errors_of_sampling": {"electron_barrier_ev": 0.169, "hole_barrier_ev": 0.157, "insulator_gap_ev": 0.17, "density_g_cm3": 0.073, "optical_permittivity": 0.027}, "partly_crystallised_but_counted_with_the_rest": {"stacks": "0 of 10", "cells_of_the_glass": "0 of 6"}, "definitions": "The barrier for holes is the channel's valence edge less the insulator's, and that for electrons is the insulator's conduction edge less the channel's. By our own rule, the glass's valence edge passes over one filled level for every 20 anions, which in oxides usually puts it 0.2 to 0.7 eV under the highest, and with nitrogen can put it further. Its conduction edge passes over up to as many empty levels that are spread over fewer than ten atoms.", "run_times": ["r²SCAN and HSE06 on the channel's crystal in our DFT code (4 atoms): 11 s on 16 vCPUs (Intel Xeon).", "melt, quench and vibrations of the glass with PET-MAD, 6 runs (110 atoms): 925 to 1,493 s each on 4 vCPUs (Intel Xeon).", "r²SCAN relaxation of the glass in our DFT code, 6 runs (110 atoms): 160 to 501 s each on 16 vCPUs (AMD EPYC).", "levels of the glass in our DFT code, once with HSE06 and twice with dielectric-dependent PBE0, 6 runs (110 atoms): 530 to 707 s each on 16 vCPUs (AMD EPYC, Intel Xeon).", "melt and quench of the insulator on the channel with PET-MAD, 10 runs (287 atoms): 1,069 to 3,709 s each on 16 vCPUs (AMD EPYC, Intel Xeon).", "r²SCAN relaxation of the stack in our DFT code, 10 runs (377 atoms): 346 to 1,302 s each on 16 vCPUs (AMD EPYC, Intel Xeon)."]}